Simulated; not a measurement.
{"formula": "PbWO4", "space_group": "I4_1/a", "property": "the elastic constants, and the bulk, shear and Young's moduli, in a hybrid", "method": {"name": "small strains in a hybrid, starting from the crystal as relaxed in B3LYP", "program": "dft", "run_in": "B3LYP", "as_run": ["The DFT code strained the relaxed crystal in B3LYP. Its stresses are corrected for a coarse k-mesh by runs of r²SCAN."], "in_general": "The crystal is strained slightly along each independent direction, in the hybrid that relaxed it and its own magnetic order. Each cell's atoms are relaxed on a coarse k-mesh, and r²SCAN's change of stress on a fine one corrects for that, except in a magnetic or correlated insulator, or where a strain nearly closes r²SCAN's gap. The moduli are Hill's means at 0 K. The DFT code relaxes the crystal and each strained cell's atoms, and gives the stresses. Our own scripts combine them and fit the constants."}, "notes": ["The DFT code strained the relaxed crystal in B3LYP. Its stresses are corrected for a coarse k-mesh by runs of r²SCAN."], "values": {"bulk_modulus_in_GPa": 66, "shear_modulus_in_GPa": 23, "Young's_modulus_in_GPa": 63}, "structure": {"origin_choice": 2, "cell": {"a": 5.559, "c": 12.289}, "sites": [["Pb", "4a", 0, 0.25, 0.125], ["W", "4b", 0, 0.25, 0.625], ["O", "16f", 0.1351, 0.0181, 0.7055]], "relaxed_in": "B3LYP", "starting_structure": "a measured one from the Crystallography Open Database"}, "notes_on_the_results": {"notes": ["Elastic constants in GPa (atoms relaxed under strains of about 1%, x along a and y in the plane of a and b): C₁₁ = 99.9, C₁₂ = 59.1, C₁₃ = 48.7, C₃₃ = 88.7, C₄₄ = 22.5, C₆₆ = 32.5, C₁₆ = −9.7.", "A polycrystal, by Hill's mean: bulk modulus 66.5 GPa, shear modulus 23.3 GPa, Young's modulus 62.5 GPa, Poisson's ratio 0.34.", "Held at the hybrid's lattice and not its own, and with its atoms relaxed, r²SCAN gives a bulk modulus of 59.1 GPa and a shear modulus of 20.2 GPa."]}, "run_times": {"this_calculation": ["r²SCAN relaxation in a fixed cell for the elastic constants, 5 runs (12 atoms, 128 k-points): from 13 s (4 steps) to 51 s (8 steps) on 16 vCPUs, summing to 2.2 min.", "B3LYP relaxation in a fixed cell for the elastic constants, 4 runs (12 atoms, 16 k-points): from 67 s (6 steps) to 3.1 min (8 steps) on 16 vCPUs, summing to 7.7 min.", "r²SCAN single point for the elastic constants, 8 runs (12 atoms): from 4 s (16 k-points) to 22 s (128 k-points) on 4 vCPUs (AMD EPYC), summing to 82 s.", "Together these used 2.7 vCPU-hours."]}}